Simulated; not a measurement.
{"formula": "MnRh3Pt12", "space_group": "P4/mmm", "property": "relaxed structure and formation energy", "method": {"name": "r²SCAN", "program": "dft", "known_error": "On magnetic metals in our tests, it missed measured formation enthalpies by 0.08 eV per atom and volumes by 2% on average. Its competing phases and elements may have used any of our builds. Put on one zero, their energies agreed within 0.13 meV per atom in nine of ten, but about one magnetic run in fifty ended in another state."}, "notes": ["A learned potential took the relaxation's first steps, and DFT finished it. No distortion of lower symmetry was looked for, except any that an order of spins or orbitals brings, so the crystal may be unstable against one.", "The values with spin–orbit coupling rest on a further run, with no atom moved and the spins started along c. All the others leave it out.", "The hull is built from a list of measured and predicted phases of these elements, in the same method. Most of those were relaxed by a learned potential and then loosely by DFT, which in a few left the potential's cell as it was.", "In our tests the cohesive energies of 22 transition metals missed by 0.4 eV per atom on average, and a compound carries its elements' errors in proportion.", "The states at the Fermi level are averaged over about 0.1 eV.", "A label such as Rh1 counts that element's sites, in the structure's order.", "The formation energy is relative to antiferromagnetic δ-Mn (lower in r²SCAN than its usual form), fcc Rh and fcc Pt.", "Our list of phases has no other structure of this formula, so none was compared.", "The magnetic orders were compared without spin–orbit coupling, which is strong on Rh, and can change which is lowest.", "r²SCAN can give a metal moments that are too large, or that the real one lacks, and can choose the wrong order."], "structure": {"cell": {"a": 3.908, "c": 15.666}, "sites": [["Mn", "1a", 0, 0, 0], ["Rh", "1b", 0, 0, 0.5], ["Rh", "2g", 0, 0, 0.2518], ["Pt", "1c", 0.5, 0.5, 0], ["Pt", "1d", 0.5, 0.5, 0.5], ["Pt", "2h", 0.5, 0.5, 0.2491], ["Pt", "4i", 0, 0.5, 0.1242], ["Pt", "4i", 0, 0.5, 0.3751]], "relaxed_in": "r²SCAN", "before_relaxation": {"source": "a calculated one from the Alexandria database", "space_group": "P4/mmm", "cell": {"a": 3.93, "c": 15.818}, "sites": [["Mn", "1a", 0, 0, 0], ["Rh", "1b", 0, 0, 0.5], ["Rh", "2g", 0, 0, 0.2517], ["Pt", "1c", 0.5, 0.5, 0], ["Pt", "1d", 0.5, 0.5, 0.5], ["Pt", "2h", 0.5, 0.5, 0.2481], ["Pt", "4i", 0, 0.5, 0.1231], ["Pt", "4i", 0, 0.5, 0.3749]]}}, "values": {"formation_energy_eV_per_atom": -0.138, "energy_above_hull_meV_per_atom": 15, "cohesive_energy_eV_per_atom": 5.62, "band_gap_eV": 0.0, "states_at_fermi_level_per_eV_per_atom": 1.32, "unenhanced_sommerfeld_coefficient_mJ_per_K2_per_mol_of_atoms": 3.1, "density_g_per_cm3": 18.77, "volume_Å3_per_atom": 14.95, "magnetic_order": "ferrimagnetic", "kind_of_order_is_decided_in_this_method": true, "net_moment_μB_per_formula_unit": 0.28, "formation_energy_with_spin_orbit_eV_per_atom": -0.135, "band_gap_with_spin_orbit_eV": 0.0, "states_at_fermi_level_with_spin_orbit_per_eV_per_atom": 1.28, "dimensions_of_bonding": 3, "is_polar": false, "nearest_neighbours_Å": {"Rh–Pt": 2.75, "Mn–Pt": 2.76, "Pt–Pt": 2.76}, "neighbours": {"Mn": "12 Pt at 2.76 Å [cuboctahedron]", "Rh1 and Rh2": "12 Pt at 2.75 to 2.80 Å [cuboctahedron]", "Pt1": "8 Pt at 2.76 Å and 4 Mn at 2.76 Å [cuboctahedron]", "Pt2, Pt3 and Pt5": "4 Rh at 2.75 to 2.76 Å and 8 Pt at 2.76 to 2.78 Å [cuboctahedron]", "Pt4": "2 Mn at 2.76 Å, 8 Pt at 2.76 Å and 2 Rh at 2.80 Å [cuboctahedron]"}, "shortest_distances_of_other_pairs_Å": {"Rh–Rh": 3.89, "Mn–Mn": 3.91, "Mn–Rh": 3.94}, "lowest_mixture_of_other_formulas": [{"formula": "RhPt3", "space_group": "I4/mmm", "share_of_atoms": 0.5, "formation_energy_eV_per_atom": -0.025, "structure_is_from": "the Materials Project"}, {"formula": "MnRhPt6", "space_group": "Fm-3m", "share_of_atoms": 0.5, "formation_energy_eV_per_atom": -0.28, "structure_is_by_analogy": true}], "energy_above_that_mixture_meV_per_atom": 15}, "run_times": {"relaxation_and_ground_state": ["The learned potential PET-OMat, first guess at the structure, which DFT may not use (16 atoms): 16 s on 4 vCPUs (Intel Xeon).", "r²SCAN single point, 4 runs (16 atoms, spin-polarised): from 28 s (32 k-points) to 51 s (200 k-points, light settings) on 4 vCPUs (Intel Xeon), summing to 2.8 min.", "r²SCAN single point, 10 runs (spin-polarised): from 10 s (16 atoms, 256 k-points, light settings) to 90 s (32 atoms, 324 k-points) on 16 vCPUs, summing to 6.8 min.", "r²SCAN relaxation, 3 runs (spin-polarised): from 23 s (16 atoms, 196 k-points, 4 steps) to 33 s (32 atoms, 100 k-points, 5 steps) on 16 vCPUs, summing to 79 s.", "r²SCAN relaxation (32 atoms, 100 k-points, spin-polarised, 5 steps): 36 min on 32 vCPUs (Intel Xeon).", "r²SCAN single point, 2 runs (32 atoms, 324 k-points, spin-polarised): 9.3 to 9.6 min each on 32 vCPUs (AMD EPYC).", "r²SCAN single point with band energies (16 atoms, 864 k-points, bands at 111 k-points, spin-polarised): 63 s on 16 vCPUs (AMD EPYC).", "r²SCAN single point with density of states (16 atoms, 98 k-points, 784-point k-mesh for the density of states, spin-polarised): 20 s on 16 vCPUs (AMD EPYC).", "r²SCAN+SOC single point with density of states (16 atoms, 98 k-points, 784-point k-mesh for the density of states): 83 s on 16 vCPUs (Intel Xeon).", "Together these used 32 vCPU-hours."]}}